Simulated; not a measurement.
{"formula": "Ga5P3Se2S", "space_group": "Pmm2", "property": "band gap", "method": {"name": "HSE06, without phonons or spin–orbit coupling, but for the values that name the coupling", "program": "dft", "known_error": "In our tests on 150 semiconductors to which it gave 1 to 4 eV, HSE06 missed the measured gap by 0.3 eV on average, and was up to about 1 eV too narrow in ionic ones."}, "notes": ["Coordinates of k are in the reciprocal axes of the conventional cell."], "values": {"band_gap_eV": 2.35, "gap_type": "indirect", "valence_top_at": "Γ", "conduction_bottom_at": "zone-boundary point k = (0, 0.5, 0.5)", "least_direct_gap_eV": 2.42, "least_direct_gap_at": "Γ", "band_gap_with_spin_orbit_eV": 2.34}, "structure": {"cell": {"a": 3.85, "b": 11.437, "c": 5.493}, "sites": [["Ga", "1a", 0, 0, 0], ["Ga", "2g", 0, 0.3416, 0.0083], ["Ga", "2h", 0.5, 0.1653, 0.4971], ["P", "1c", 0.5, 0, 0.7511], ["P", "2g", 0, 0.1693, 0.2487], ["Se", "2h", 0.5, 0.3456, 0.7293], ["S", "1b", 0, 0.5, 0.2422]], "relaxed_in": "r²SCAN", "starting_structure": "a calculated one, made by putting other elements into a structure from the Materials Project or the Crystallography Open Database and relaxing it with the learned potential PET-OMat"}, "ground_state": {"method": "r²SCAN", "program": "dft", "energy_above_hull_meV_per_atom": 5, "band_gap_eV": 1.76, "magnetic_order": "none"}, "notes_on_the_results": {"notes": ["The gap with spin–orbit coupling is HSE06's, less the 0.01 eV that the coupling takes from the gap in r²SCAN on this structure."]}, "run_times": {"this_property": ["HSE06 single point with band energies (11 atoms, 36 k-points, bands at 5 k-points): 29 s on 16 vCPUs (AMD EPYC).", "r²SCAN+SOC single point with band energies (11 atoms, 40 k-points, with a search for the band edges over many further k-points): 47 s on 16 vCPUs (AMD EPYC).", "Together these used 20 vCPU-minutes.", "Of these, the runs added for a study of the band edges with spin–orbit coupling (methods run: r²SCAN+SOC) used 13 vCPU-minutes.", "A calculation may also rest on runs that weren't added for it."]}}